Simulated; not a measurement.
{"formula": "Mg2Ag3Zn4", "space_group": "C2/m", "property": "Bader charges", "method": {"name": "r²SCAN, with Bader's analysis of the density", "program": "our DFT code", "known_error": "In our tests on over 100 crystals, our DFT code's and VASP's mean charges of an element differed by 0.01 e in the median, and by about 0.3 e at most, in perchlorates, where our DFT code's match a calculation with all the electrons."}, "notes": ["Sites are numbered by element in the order of the structure's list, and are given only where an element's atoms differ by 0.05 e or more.", "A Bader charge is not an oxidation state: in a salt it's usually smaller, and in an alloy it also counts how the atoms share the space.", "Our own script averages the atoms' charges, and gives any maximum of the density on a bond between two like atoms of a non-metal or metalloid to those atoms.", "Electrons between the atoms, as in an electride, count as an atom's unless the density has a maximum there."], "values": {"mean_charges_e": {"Mg": 1.57, "Ag": -0.74, "Zn": -0.23}, "charges_of_unlike_sites_e": {"Ag1": -0.9, "Ag2": -0.67, "Zn1": -0.12, "Zn2": -0.33}, "mean_basin_volumes_Å3": {"Mg": 5.9, "Ag": 21.5, "Zn": 17.2}}, "structure": {"cell": {"a": 9.033, "b": 4.107, "c": 8.408, "beta": 111.53}, "sites": [["Mg", "4i", 0.3378, 0, 0.7775], ["Ag", "2a", 0, 0, 0], ["Ag", "4i", 0.3318, 0, 0.4346], ["Zn", "4i", 0.0016, 0, 0.3397], ["Zn", "4i", 0.3285, 0, 0.1101]], "relaxed_in": "r²SCAN", "starting_structure": "a calculated one from the Alexandria database"}, "ground_state": {"method": "r²SCAN", "program": "our DFT code", "energy_above_hull_meV_per_atom": 56, "magnetic_order": "none"}, "run_times": {"this_property": ["Our DFT code, r²SCAN single point with Bader charges (9 atoms, 675 k-points): 13 s on 16 vCPUs (AMD EPYC)."]}}